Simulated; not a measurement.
{"property": "formation energy and charge levels of a defect in a 2D semiconductor or insulator", "host": "monolayer WSe₂ (2H)", "formula": "WSe2", "defect": "Cl on a site of Se", "symbol": "Cl_Se", "series": ["Atoms on a site of Se, in monolayer WSe₂, with what is put in changing", "Monolayers with Cl on the site of an anion, with the host changing", "Cl_Se in monolayer WSe₂, with the biaxial strain changing"], "method": "Plane-wave PAW DFT in our DFT code, on a free-standing monolayer that repeats only in its plane, with no symmetry and no vibrations. r²SCAN+rVV10 made 62 rough relaxations in a cell of 48 sites at one k-point, from different sites, remade bonds, random moves and net spins, and from the lowest neutral shapes among 120 relaxations in the learned potential PET-MAD and in another. r²SCAN+rVV10 relaxed the lowest few at each charge in the main cell of 108 sites at Γ, and HSE06, which has no dispersion here, relaxed the lowest few of those, and each charge's shape at the next. r²SCAN+rVV10 also tried HSE06's lowest. rev-vdW-DF2 relaxed only r²SCAN+rVV10's lowest, or failing that HSE06's. Each of these three functionals has its own lattice, which is held. Forces were brought under 0.025 eV/Å. The charges from −2 to +2 were tried. The screened hybrid is a single point on HSE06's structure. It is r²SCAN with a share of exact exchange that follows the sheet's calculated screening, from 6% at short range to 100% at long range. Spin–orbit coupling is only in the values that name it, which are single points with any moment along the normal. Each listed charge's lowest state in the main cell was tested by our DFT code's search for lower electronic states. A charged cell is corrected to a lone defect by our own form of the dielectric-slab correction (after Komsa and others, Phys. Rev. X 4, 031044), with r²SCAN+rVV10's static polarisabilities and the far atoms' potentials. The large cell has 243 sites.", "lab_check_and_known_error": "This kind missed its lab check for levels, sites and ionisation energies, and passed it for the type of doping. The levels were measured by tunnelling in Mo and W dichalcogenides on substrates, while these sheets are free, and are themselves uncertain by 0.1 to 0.35 eV. With spin–orbit shifts added, HSE06's one-electron levels missed 21 measured depths by 0.30 eV on average (14% of the gap, against a mark of 10%), mostly by being shallower, and ordered 87% of clearly different pairs rightly. Its charge transition levels missed 12 by 0.29 eV (15%), the screened hybrid's by 0.27 (14%), and both ordered only 55% rightly. HSE06 had the measured type of doping in 24 of 26 cases, and the site, shape or spin in 10 of 14, some of them measured on thicker crystals, and two hosts' ionisation energies missed by 3% on average. Before doubtful measurements were set aside those were 25 of 29, 10 of 15 and, for three hosts, 6%. No formation energy was checked against a measurement. In r²SCAN+rVV10, and mostly in Mo and W dichalcogenides, a cell about twice as large moved formation energies and levels by 0.02 eV on average (under 1% of the mean energy or gap), though a shallow carrier's can move by 0.2. In that functional VASP repeated 49 formation energies to 0.02 eV on average (0.7% of their mean size), and 99 levels to under 0.01 eV (0.3% of the gap). In 59 cases from across this kind, a search with three times the starts found an HSE06 state that was over 0.1 eV lower (4% of a typical gap) at 10 of 195 charges, by up to 0.85 eV, though at none in a Mo or W dichalcogenide.", "definitions": "A defect counts as named while its guests stay near their sites and no other atom leaves its own by most of a bond. Other defects of the same atoms, such as swaps, weren't searched in full. Charge transition levels are thermodynamic, between the lowest shapes and spins found at each charge, and include the weakly screened energy of charging a sheet in vacuum. Of the band gaps, only the screened hybrid's and G₀W₀'s have that energy too, so a level just beyond another method's edge (a negative depth) can be inside a free sheet's gap. The screened hybrid's depths can be a few tenths of an eV too large, as its gap is mostly wider than G₀W₀'s and lacks spin–orbit coupling. A substrate or a dielectric would narrow the gap, and make donors and acceptors shallower. A carrier spreads over the cell if its mean weight on the outer half of the atoms is over 60% of that on all. A charge that is only such a carrier isn't counted, and a method that doesn't hold a charge has no value for its levels. A defect that is positive at mid-gap acts as a donor, and one that is negative as an acceptor, while a neutral one may still be a deep trap. There two charges are given where a level lies within 0.1 eV, and a neutral defect's spread carrier counts as given up. The screening length is 2π times the in-plane polarisability. One-electron levels are Kohn–Sham eigenvalues above that method's valence band, aligned by the far atoms with no charge correction. They're among the ten bands on either side of the last filled one, less those that spread over the cell. Without spin or spin–orbit coupling each holds two electrons. HSE06's solid reservoirs have r²SCAN+rVV10's cells, which are scaled to its own minimum unless they hold layers, chains or molecules. In a limit that is rich in one of the host's elements, the monolayer sets the other's, and no further compound is considered. A method in which the monolayer is unstable against its elements has no such limits. Heights count from the bent sheet, and nearest atoms are in Å from the defect's middle, with z along the normal. Moments are Hirshfeld's. A small v is a vacancy.", "notes": ["At the charge +2, r²SCAN+rVV10 didn't hold a further hole at the defect.", "In HSE06 the level to the charge -2 lies well inside the conduction band, and isn't listed."], "host_values": {"lattice_constants_Å": {"HSE06": [3.287], "r²SCAN+rVV10": [3.299], "rev-vdW-DF2": [3.304]}, "bonds_in_HSE06_Å": {"W–Se": [2.52]}, "band_gap_eV": {"HSE06": 2.08, "screened hybrid": 2.58, "r²SCAN+rVV10": 1.7, "rev-vdW-DF2": 1.6, "r²SCAN+rVV10 with spin–orbit coupling": 1.41, "G₀W₀ from r²SCAN, on HSE06's structure": 2.35}, "valence_band_from_the_vacuum_eV": {"HSE06": -5.47, "screened hybrid": -5.77, "r²SCAN+rVV10": -5.34, "rev-vdW-DF2": -5.31, "r²SCAN+rVV10 with spin–orbit coupling": -5.09}, "static_screening_length_in_r²SCAN+rVV10_Å": 44.1, "formation_energy_eV_per_formula_unit": {"HSE06": -1.94, "r²SCAN+rVV10": -1.62, "rev-vdW-DF2": -1.48}}, "formation_energy_when_neutral_eV": {"from Cl₂ gas and solid Se (P3_121)": {"HSE06": 1.49, "r²SCAN+rVV10": 1.1, "rev-vdW-DF2": 1.1, "r²SCAN+rVV10 in the large cell": 1.11}, "on the two limits": "They are lower bounds, since a guest's own compounds with the host's elements may form first, which can raise them by several eV.", "W-rich, with Cl from Cl₂ gas": {"HSE06": 0.51, "r²SCAN+rVV10": 0.29, "rev-vdW-DF2": 0.36}, "Se-rich, with Cl from Cl₂ gas": {"HSE06": 1.49, "r²SCAN+rVV10": 1.1, "rev-vdW-DF2": 1.1}}, "charge_with_the_Fermi_level_at_mid_gap": {"HSE06": "+1", "screened hybrid": "+1", "r²SCAN+rVV10": "+1", "rev-vdW-DF2": "+1"}, "charges_stable_within_the_gap": {"HSE06": [1, 0], "screened hybrid": [1, 0, -1]}, "charge_transition_levels": [{"transition": "(+1/0)", "from_the_vacuum_eV": {"HSE06": -4.13, "screened hybrid": -4.17, "r²SCAN+rVV10": -4.18, "rev-vdW-DF2": -4.22, "r²SCAN+rVV10 with spin–orbit coupling": -4.19, "r²SCAN+rVV10 in the large cell": -4.18}, "above_the_valence_band_eV": {"HSE06": 1.34, "screened hybrid": 1.6, "r²SCAN+rVV10": 1.16, "rev-vdW-DF2": 1.09, "r²SCAN+rVV10 with spin–orbit coupling": 0.9, "r²SCAN+rVV10 in the large cell": 1.17}, "below_the_conduction_band_eV": {"HSE06": 0.73, "screened hybrid": 0.98, "r²SCAN+rVV10": 0.54, "rev-vdW-DF2": 0.5, "r²SCAN+rVV10 with spin–orbit coupling": 0.51, "r²SCAN+rVV10 in the large cell": 0.53}}, {"transition": "(0/-1)", "from_the_vacuum_eV": {"HSE06": -3.37, "screened hybrid": -3.49, "r²SCAN+rVV10": -3.58, "rev-vdW-DF2": -3.79, "r²SCAN+rVV10 with spin–orbit coupling": -3.59, "r²SCAN+rVV10 in the large cell": -3.6}, "above_the_valence_band_eV": {"HSE06": 2.1, "screened hybrid": 2.28, "r²SCAN+rVV10": 1.76, "rev-vdW-DF2": 1.52, "r²SCAN+rVV10 with spin–orbit coupling": 1.5, "r²SCAN+rVV10 in the large cell": 1.74}, "below_the_conduction_band_eV": {"HSE06": -0.03, "screened hybrid": 0.3, "r²SCAN+rVV10": -0.06, "rev-vdW-DF2": 0.08, "r²SCAN+rVV10 with spin–orbit coupling": -0.08, "r²SCAN+rVV10 in the large cell": -0.04}}], "agreement_of_the_methods": "HSE06, r²SCAN+rVV10 and rev-vdW-DF2 agree on the sign of the formation energy from the elements, and span 0.39 eV, or 26% of the largest. HSE06, screened hybrid, r²SCAN+rVV10 and rev-vdW-DF2 agree on its charge at mid-gap. From the vacuum, the 4 functionals' (+1/0) levels span 0.09 eV, or 4% of HSE06's gap. From the vacuum, the 4 functionals' (0/-1) levels span 0.42 eV, or 20% of HSE06's gap.", "states": [{"charge": 1, "method": "HSE06", "net_spin_μB": 0, "structure": "One Cl lies 0.12 Å inwards from a site of Se, with 3 W at 2.45 Å.", "Bader_charges_e": ["Cl -0.58"], "one_electron_levels_in_the_gap_eV": {"HSE06": [], "r²SCAN+rVV10 with spin–orbit coupling": ["1.25 (×2): empty"]}, "charge_correction_eV": 0.75, "nearest_atoms": ["Cl 0.00 0.00 1.53", "W 0.00 -1.90 -0.02", "W 1.65 0.95 -0.02", "W -1.65 0.95 -0.02", "Se 0.00 0.00 -1.68", "Se 1.64 -2.84 1.66", "Se 3.28 0.00 1.66", "Se -3.28 0.00 1.66", "Se -1.64 -2.84 1.66", "Se -1.64 2.84 1.66", "Se 1.64 2.84 1.66"]}, {"charge": 0, "method": "HSE06", "net_spin_μB": 1, "structure": "One Cl lies 0.08 Å outwards and 0.20 Å sideways from a site of Se, with 3 W at 2.48 (×2) and 2.88 Å.", "largest_moments_μB": ["W 0.69", "Cl 0.10", "W 0.07", "W 0.07"], "Bader_charges_e": ["Cl -0.60"], "one_electron_levels_in_the_gap_eV": {"HSE06": ["0.91: up, filled, 63% on W, 25% on Se, 12% on Cl"], "r²SCAN+rVV10 with spin–orbit coupling": ["0.89: filled"]}, "nearest_atoms": ["Cl 0.00 0.00 1.73", "W -1.63 0.75 0.03", "W 1.63 0.75 0.03", "W 0.00 -2.19 -0.13", "Se -1.65 2.66 1.68", "Se 1.65 2.66 1.68", "Se 1.61 -3.04 1.62", "Se -1.61 -3.04 1.62", "Se -3.28 -0.22 1.67", "Se 3.28 -0.22 1.67", "Se 0.00 -0.21 -1.64"]}, {"charge": -1, "method": "HSE06", "net_spin_μB": 0, "structure": "One Cl lies 0.27 Å outwards from a site of Se, with 3 W at 2.56 Å. Of the host's atoms, these have drawn together: W–W from 3.29 to 2.90 Å (×2) and W–W from 3.29 to 2.91 Å.", "Bader_charges_e": ["Cl -0.58"], "one_electron_levels_in_the_gap_eV": {"HSE06": ["1.14: filled, 59% on W, 34% on Se, 7% on Cl"], "r²SCAN+rVV10 with spin–orbit coupling": ["0.79 (×2): filled", "1.29 (×2): empty"]}, "charge_correction_eV": 0.75, "nearest_atoms": ["Cl 0.00 0.00 1.91", "W -0.01 -1.68 -0.02", "W 1.45 0.84 -0.02", "W -1.46 0.84 -0.02", "Se -1.64 2.79 1.63", "Se 1.60 -2.82 1.63", "Se 3.24 0.02 1.64", "Se 1.63 2.79 1.63", "Se -3.24 0.02 1.64", "Se -1.61 -2.82 1.63", "Se -0.01 0.00 -1.89"], "next_states_found": [{"higher_by_eV": {"HSE06": 0.01}, "net_spin_μB": 0, "structure": "One Cl lies 0.44 Å outwards and 0.33 Å sideways from a site of Se, with 3 W at 2.56 (×2) and 3.12 Å."}, {"higher_by_eV": {"HSE06": 0.16}, "net_spin_μB": 2, "structure": "One Cl lies 0.06 Å outwards and 0.17 Å sideways from a site of Se, with 3 W at 2.52 (×2) and 2.88 Å."}]}], "lowest_neutral_shapes_of_the_search": [{"method": "r²SCAN+rVV10, roughly, in the small cell", "above_the_lowest_eV": 0.0, "net_spin_μB": 1, "structure": "One Cl lies 0.07 Å outwards and 0.19 Å sideways from a site of Se, with 3 W at 2.49 (×2) and 2.85 Å."}, {"method": "r²SCAN+rVV10, roughly, in the small cell", "above_the_lowest_eV": 0.1, "net_spin_μB": 1, "structure": "One Cl lies 0.07 Å sideways from a site of Se, with 3 W at 2.48 and 2.51 (×2) Å."}], "run_times": ["r²SCAN+rVV10 single point in our DFT code (48 atoms): 18 s on 4 vCPUs (AMD EPYC).", "r²SCAN+rVV10 rough relaxations of the search, up to eight in turn, in our DFT code, 17 runs (48 atoms): 24 to 6,917 s each on 4 vCPUs (AMD EPYC, Intel Xeon).", "relaxations with a learned potential, and not DFT (48 atoms): 7 s on one shared H100.", "relaxations with the learned potential PET-MAD, and not DFT (48 atoms): 94 s on 16 vCPUs (AMD EPYC).", "r²SCAN+rVV10 single point in our DFT code, 6 runs (108 atoms): 31 to 134 s each on 16 vCPUs (AMD EPYC, Intel Xeon).", "r²SCAN+rVV10 relaxation in our DFT code, 12 runs (108 atoms): 42 to 414 s each on 16 vCPUs (AMD EPYC, Intel Xeon).", "HSE06 single point in our DFT code (108 atoms): 14 s on one H200.", "HSE06 relaxation in our DFT code, 9 runs (108 atoms): 120 to 1,531 s each on 16 vCPUs (AMD EPYC).", "HSE06 relaxation in our DFT code, 3 runs (108 atoms): 17 to 49 s each on one H100.", "HSE06 search for a lower electronic state in our DFT code, 3 runs (108 atoms): 1,127 to 2,020 s each on 16 vCPUs (AMD EPYC).", "r²SCAN+rVV10 search for a lower electronic state in our DFT code, 4 runs (108 atoms): 281 to 619 s each on 16 vCPUs (AMD EPYC, Intel Xeon).", "screened hybrid single point in our DFT code (108 atoms): 24 s on one H100.", "screened hybrid single point with a search for a lower electronic state in our DFT code, 2 runs (108 atoms): 1,453 to 1,730 s each on 16 vCPUs (AMD EPYC).", "rev-vdW-DF2 single point in our DFT code (108 atoms): 27 s on 16 vCPUs (AMD EPYC).", "rev-vdW-DF2 relaxation with a search for a lower electronic state in our DFT code, 4 runs (108 atoms): 52 to 256 s each on 16 vCPUs (AMD EPYC, Intel Xeon).", "r²SCAN+rVV10 spin–orbit single point in our DFT code (108 atoms): 14 s on one H100.", "r²SCAN+rVV10 spin–orbit single point with a search for a lower electronic state in our DFT code, 3 runs (108 atoms): 207 to 560 s each on 32 vCPUs (AMD EPYC).", "r²SCAN+rVV10 single point in our DFT code (243 atoms): 13 s on one H200.", "r²SCAN+rVV10 relaxation in our DFT code, 3 runs (243 atoms): 119 to 293 s each on 32 vCPUs (AMD EPYC).", "screened hybrid single point with a search for a lower electronic state in our DFT code, in which at least one calculation stopped for want of memory (108 atoms): 1,625 s on 16 vCPUs (AMD EPYC).", "screened hybrid single point with a search for a lower electronic state in our DFT code (108 atoms): 103 s on one H200.", "HSE06 search for a lower electronic state in our DFT code, in which at least one calculation stopped for want of memory (108 atoms): 3,573 s on 16 vCPUs (AMD EPYC).", "HSE06 search for a lower electronic state in our DFT code (108 atoms): 1,918 s on 60 vCPUs (AMD EPYC).", "HSE06 search for a lower electronic state in our DFT code, 2 runs (108 atoms): 51 to 53 s each on one H100.", "screened hybrid single point with a search for a lower electronic state in our DFT code (108 atoms): 162 s on one H100.", "r²SCAN+rVV10 spin–orbit single point with a search for a lower electronic state in our DFT code (108 atoms): 49 s on one H100.", "r²SCAN+rVV10 relaxation in our DFT code (243 atoms): 34 s on one H100."]}